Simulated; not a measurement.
{"formula": "Sr3AsN", "space_group": "Imma", "property": "phonon spectrum", "method": {"name": "harmonic phonons by finite displacements in r²SCAN+rVV10", "program": "Our DFT code for the forces and phonopy 4.13 for the interpolation, with our own scripts for the force constants and sums", "known_error": "In our tests of r²SCAN, 11 of 136 crystals with a measured structure had an imaginary mode, and in 7 crystals whose lowest mode was at 20i to 73i cm⁻¹, VASP's lay within 9 cm⁻¹ of it."}, "notes": ["The force constants are from frozen waves at 5 distinct wavevectors, on a superlattice that is at least 14 Å across.", "The LO–TO splitting is from Born charges and ε∞ found by perturbation theory in our DFT code with r²SCAN.", "The optical frequencies at Γ are without the shift of the longitudinal modes.", "The zone's boundary is listed only where a wave doubles the cell.", "The dispersion's lines are in the reciprocal axes of the conventional cell, and run from Γ up to the wave that doubles the primitive cell. A point with * is interpolated, which is least sure for the lowest branches, and can make a real mode imaginary. At ζ = 0 the longitudinal modes have their shift for that direction.", "A negative frequency is an imaginary one.", "Wavevectors q are in the reciprocal axes of the conventional cell. After ≡ comes the shortest equivalent one."], "caution": "Some of these results are doubtful; see the notes after them.", "structure": {"cell": {"a": 7.136, "b": 10.107, "c": 7.205}, "sites": [["Sr", "4e", 0, 0.25, 0.0685], ["Sr", "8g", 0.25, 0.5366, 0.25], ["As", "4e", 0, 0.25, 0.5055], ["N", "4a", 0, 0, 0]], "relaxed_in": "r²SCAN+rVV10", "starting_structure": "a calculated one from the Alexandria database"}, "values": {"has_imaginary_modes": true, "most_imaginary_frequency_cm-1": -38, "most_imaginary_at": "q = (0, 0, 1) ≡ (0, 1, 0)", "highest_frequency_cm-1": 438, "optical_frequencies_at_gamma_cm-1": [20, 25, 52, 64, 76, 88, 92, 94, 99, 104, 124, 124, 126, 129, 133, 133, 147, 162, 166, 175, 229, 263, 277, 282, 400, 411, 419], "highest_longitudinal_frequency_at_gamma_cm-1": 427, "frequencies_at_zone_boundary_cm-1": {"q = (0, 0, 1) ≡ (0, 1, 0)": [-38, 32, 59, 71, 73, 74, 79, 85, 86, 95, 103, 104, 108, 120, 124, 130, 131, 137, 145, 152, 158, 162, 183, 218, 282, 290, 295, 398, 403, 431], "q = (0, 1/2, 1/2)": [22, 31, 46, 47, 48, 54, 91, 92, 93, 94, 94, 103, 106, 109, 117, 133, 143, 143, 149, 150, 153, 156, 199, 200, 342, 347, 352, 353, 384, 390], "q = (1/2, 1/2, 0)": [24, 24, 50, 50, 68, 68, 94, 94, 98, 98, 103, 103, 107, 107, 129, 129, 136, 136, 146, 146, 155, 155, 195, 195, 343, 343, 357, 357, 385, 385], "q = (1/2, 0, 1/2)": [30, 40, 44, 64, 68, 74, 84, 87, 90, 92, 97, 104, 111, 111, 126, 129, 136, 136, 140, 156, 160, 164, 189, 212, 276, 295, 300, 387, 401, 438]}, "dispersion_cm-1": {"(ζ, 0, 0)": {"ζ = 0": [0, 0, 0, 20, 25, 60, 64, 76, 88, 94, 99, 104, 124, 124, 125, 126, 129, 133, 133, 147, 163, 166, 175, 229, 263, 277, 388, 400, 411, 419], "ζ = 1/2*": [35, 42, 54, 61, 64, 67, 70, 82, 99, 100, 102, 105, 109, 115, 122, 137, 138, 141, 142, 146, 156, 158, 188, 203, 280, 351, 355, 357, 395, 399], "ζ = 1": [-38, 32, 59, 71, 73, 74, 79, 85, 86, 95, 103, 104, 108, 120, 124, 130, 131, 137, 145, 152, 158, 162, 183, 218, 282, 290, 295, 398, 403, 431]}, "(0, ζ, 0)": {"ζ = 0": [0, 0, 0, 20, 25, 52, 64, 76, 88, 92, 99, 104, 124, 124, 125, 126, 129, 133, 133, 147, 162, 166, 175, 229, 277, 282, 365, 400, 411, 427], "ζ = 1/2*": [-31, 32, 41, 45, 61, 63, 71, 73, 79, 94, 107, 107, 118, 122, 126, 129, 136, 137, 140, 146, 158, 169, 175, 221, 288, 292, 352, 392, 407, 428], "ζ = 1": [-38, 32, 59, 71, 73, 74, 79, 85, 86, 95, 103, 104, 108, 120, 124, 130, 131, 137, 145, 152, 158, 162, 183, 218, 282, 290, 295, 398, 403, 431]}, "(0, 0, ζ)": {"ζ = 0": [0, 0, 0, 20, 25, 52, 64, 76, 92, 93, 94, 99, 104, 124, 126, 129, 133, 133, 146, 147, 162, 166, 178, 229, 263, 282, 374, 410, 411, 419], "ζ = 1/2*": [22, 43, 45, 46, 55, 63, 75, 78, 83, 92, 99, 108, 108, 115, 120, 138, 141, 141, 145, 150, 156, 158, 194, 206, 270, 342, 357, 368, 392, 404], "ζ = 1": [-38, 32, 59, 71, 73, 74, 79, 85, 86, 95, 103, 104, 108, 120, 124, 130, 131, 137, 145, 152, 158, 162, 183, 218, 282, 290, 295, 398, 403, 431]}}, "density_of_states": {"bin_width_cm-1": 25, "percent_of_modes": [1, 9, 12, 12, 13, 17, 8, 4, 3, 0, 0, 3, 3, 2, 2, 4, 4, 0], "percent_imaginary": 0.5}, "mean_frequency_cm-1": null, "zero_point_energy_meV_per_atom": null, "vibrational_entropy_J_per_K_mol_atoms": null, "isochoric_heat_capacity_J_per_K_mol_atoms": null}, "ground_state": {"method": "r²SCAN+rVV10", "program": "our DFT code", "energy_above_hull_meV_per_atom": 9, "magnetic_order": "none"}, "notes_on_the_results": {"notes": ["There are imaginary modes at 1 of the 5 wavevectors that were calculated. The lowest calculated mode is 38i cm⁻¹ at the zone-boundary point q = (0, 0, 1) ≡ (0, 1, 0). It has 85% of its kinetic energy on Sr and 15% on As. Sr moves furthest. So the crystal would distort at 0 K, unless zero-point motion prevents it. Heat can make such a structure stable, which harmonic phonons can't show.", "The sums over the modes don't count as values, since they need every mode to be real. With every imaginary mode, which is 0.5% of all, taken as a real one of the same size, the sums over the zone give a mean frequency of 158 cm⁻¹, a zero-point energy of 29.4 meV per atom, and at 298 K an entropy of 38.5 and a heat capacity of 23.3 J/(K·mol of atoms). The lowest gap in the spectrum runs from 229 to 263 cm⁻¹.", "The remaining notes are on the crystal's structure and ground state.", "The crystal lies 9 meV per atom above another structure of this formula, one built by analogy with a form of Ca₃AsN, in space group Pnma.", "At its size, the gap in r²SCAN+rVV10 is typically 20 to 40% too narrow, by our tests, and can be under half the real one."]}, "run_times": {"this_property": ["Our DFT code, r²SCAN+rVV10 single point (10 atoms, 6×6×6 k-mesh): 28 s on 4 vCPUs (Intel Xeon).", "Our DFT code, r²SCAN+rVV10 single point, 45 runs: from 16 s (10 atoms, 6×6×6 k-mesh) to 93 s (20 atoms, 108 k-points) on 16 vCPUs, summing to 32 min.", "Our DFT code, r²SCAN DFPT permittivity and Born charges with their ground state (10 atoms, 108 k-points, 8×8×8 k-mesh for the density and further k-points of its own for the field's response): 36 s on 16 vCPUs (AMD EPYC).", "phonopy, phonon spectrum and thermal properties from given force constants (10 atoms): 3 s on 4 vCPUs (AMD EPYC).", "phonopy, phonon density of states from given force constants (10 atoms): 2 s on 4 vCPUs (AMD EPYC).", "phonopy, phonon dispersion from given force constants (10 atoms): 2 s on 4 vCPUs (AMD EPYC).", "Together these used 8.7 vCPU-hours."]}}